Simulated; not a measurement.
{"step": "N–H + H′₂ → N–H′ + HH′", "site": "a dangling bond on N, backed by three Si", "place": "5.2 Å into the amorphous Si₃N₄ from interface 1, Si(111) under Si₃N₄", "stack": "Si₃N₄ on Si(111)", "model": "The clean cell has 280 atoms and is 11.5 × 13.3 Å in the plane. It repeats 15 Å of Si and 12 Å of amorphous Si₃N₄, with no vacuum. In the plane the Si has r²SCAN's lattice constant (a = 5.444 Å). The film is one small network of about 2.8 g/cm³, which stands in for the glass. 15% of its atoms are H, which its band edges and permittivity leave out. The channel's atoms with one, two and three bonds to N number 11, 0 and 0 at interface 1, and 11, 0 and 0 at interface 2. The cell has one twofold N atom and one fourfold N atom. The cell is one of 48 networks that were annealed by switching bonds under a model of springs, with 25 H atoms on chosen sorts of site. The learned potential PET-MAD relaxed the lowest, and r²SCAN chose among eight for a low energy, a clean gap, a small field in the channel and a usual density. The cell was aged until 47 anneals and pushes with PET-MAD proposed nothing that r²SCAN put 0.01 eV lower. r²SCAN then relaxed its atoms and its period. A real interface has many local structures, and this is only one.", "method": "Plane-wave PAW DFT in our DFT code, with waves that fade out about a cutoff of 510 eV and end at 561, the one k-point (¼, ¼, ¼) and 0.01 eV of Gaussian smearing. A model of springs sketched routes for this step, with its possible partners and the sides from which they meet. PET-MAD and another learned potential followed those, and proposed 2 routes. The meta-GGA r²SCAN took a single point at each one's top, and relaxed the ends of the lowest 1, with all atoms free in a fixed lattice. It ran a climbing-image nudged elastic band of five inner images on 1 of them. The screened hybrid HSE06 then relaxed that route's ends and band again. The values in the double range-separated hybrid HISS are single points on HSE06's structures. The values in r²SCAN+rVV10 and the GGA RPBE are single points on r²SCAN's structures. The periodic images of each stage's fitted dipole are removed by this study's own model of layered dielectrics. Every functional's start, top and end were solved with a search for lower electronic states. This is one step at one site of one model, and another mechanism can be lower. The energies have no vibrations, tunnelling or temperature.", "known_errors": "Against 10 measured activation energies of H₂'s reaction with dangling bonds and of the H's loss, with zero-point terms, HSE06 was 0.35 eV off on average (16% of their size). That missed our marks, but beat predicting no change between like cases. The others' mean misses were: HISS 0.36 eV (17%), r²SCAN 0.39 eV (18%). At the Si and Ge of a channel, its barriers counted from H₂ in the gas were on average 0.33 eV too low (21%), and its energies to free an H atom 0.48 eV too high (18%). Some of the measured barriers count from H₂ dissolved in the oxide, which could move that first error by 0.1 eV (6%) either way. Those are all in Si, SiGe, SiC or SiO₂, and no other material's, passivant's or step's energy was checked. In 162 cases drawn at random, a wider search from another seed found a top over 0.1 eV lower in r²SCAN for 11, by up to 1.05 eV (65% of its barrier). In 124 cases, VASP's r²SCAN barrier on the same structures differed by 0.01 eV on average (0.9%).", "notes": ["In HSE06 the path passes a well of at least 0.55 eV, so it is more than one step, and only one of its tops was climbed."], "conventions": "The reaction energy is the end's less the start's. Each is this route's own local minimum, with the reactants or the products side by side, and their lowest form can lie well under it. Atoms keep their numbers in the clean stack, but for added ones and the site's own H, which follow those, and z runs across the layers. Each near atom is given in one periodic image, so a bond may cross the cell's edge. An IAO charge is an atom's charge in our DFT code's intrinsic atomic orbitals.", "bonds_in_HSE06": {"broken": ["N133–H281", "H282–H283"], "formed": ["N133–H282", "H281–H283"]}, "barrier_eV": {"HSE06": 1.58, "HISS": 1.74, "r²SCAN": 1.52, "r²SCAN+rVV10": 1.51, "RPBE": 1.45}, "reverse_barrier_eV": {"HSE06": 1.58, "HISS": 1.74, "r²SCAN": 1.52, "r²SCAN+rVV10": 1.51, "RPBE": 1.46}, "reaction_energy_eV": {"HSE06": 0.0, "HISS": 0.0, "r²SCAN": 0.0, "r²SCAN+rVV10": 0.0, "RPBE": 0.0}, "eV over the neutral passivated site alone and H₂ in the gas": {"start": {"HSE06": 0.66, "HISS": 0.6, "r²SCAN": 0.61, "r²SCAN+rVV10": 0.51, "RPBE": 0.99}, "top": {"HSE06": 2.24, "HISS": 2.34, "r²SCAN": 2.13, "r²SCAN+rVV10": 2.02, "RPBE": 2.45}, "end": {"HSE06": 0.66, "HISS": 0.6, "r²SCAN": 0.61, "r²SCAN+rVV10": 0.51, "RPBE": 0.99}}, "agreement_of_the_functionals": {"spread_of_the_barrier": "0.29 eV, or 18% of HSE06's barrier", "all_give_the_reaction_energy_one_sign": true}, "paths": {"HSE06": {"distance_along_it_angstrom": [0.0, 0.13, 1.91, 3.88, 4.92, 6.89, 8.73], "uncorrected_energy_eV": [0.0, 0.0, 1.58, 1.04, 1.03, 1.58, 0.0], "lengths_angstrom": {"N133–H281": [1.02, 1.02, 1.29, 2.29, 2.96, 2.24, 2.75], "N133–H282": [2.75, 2.72, 2.24, 2.95, 2.26, 1.29, 1.02], "H281–H283": [1.93, 1.91, 1.59, 1.6, 1.98, 1.12, 0.74], "H282–H283": [0.74, 0.74, 1.12, 1.94, 1.57, 1.59, 1.93]}}, "r²SCAN": {"distance_along_it_angstrom": [0.0, 1.78, 3.25, 4.61, 6.04, 7.5, 9.05], "uncorrected_energy_eV": [0.0, 1.52, 1.04, 1.06, 1.07, 0.77, 0.0], "lengths_angstrom": {"N133–H281": [1.02, 1.32, 2.12, 2.88, 2.73, 2.31, 2.74], "N133–H282": [2.74, 2.25, 2.8, 2.54, 2.03, 1.05, 1.02], "H281–H283": [1.91, 1.56, 1.52, 2.01, 1.69, 0.78, 0.74], "H282–H283": [0.74, 1.09, 1.78, 1.68, 1.51, 1.59, 1.91]}}}, "hydrogen's_vibrations_in_r²SCAN": {"moving_atoms_with_all_others_held": ["H281", "H282", "H283"], "harmonic_modes_per_cm": {"start": [304, 433, 581, 644, 788, 1036, 1111, 3226, 4417], "top": ["1183i", 519, 1024, 1253, 1334, 1402, 1550, 1637, 1979], "end": [306, 435, 582, 643, 788, 1036, 1110, 3226, 4416]}, "zero_point_energy_to_add_eV": {"barrier": {"H": -0.114, "D": -0.081}, "reverse_barrier": {"H": -0.114, "D": -0.081}, "reaction_energy": {"H": 0.0, "D": 0.0}}}, "rates": {"about": "Estimates as (kT/h) exp(−barrier/kT), with any zero-point term above, and with no entropy or tunnelling. They are for atoms that already lie as at that end, so the supply of a reactant isn't in them. A barrier under 0.15 eV has none, nor has a path with no top between its ends, or an end that is held or that lies over a dip. The isotope ratio is from the harmonic partition functions of the modes above. An error of 0.1 eV is a factor of 18 at 125 °C, and of 6 at 400 °C.", "forward at 125 °C": {"log10_per_second": {"HSE06": -5.6, "HISS": -7.7, "r²SCAN": -4.9, "r²SCAN+rVV10": -4.8, "RPBE": -4.0}, "spread_in_decades": 3.7, "rate_over_that_with_D_for_every_moving_H": 4.3}, "forward at 400 °C": {"log10_per_second": {"HSE06": 2.2, "HISS": 1.0, "r²SCAN": 2.6, "r²SCAN+rVV10": 2.7, "RPBE": 3.1}, "spread_in_decades": 2.1, "rate_over_that_with_D_for_every_moving_H": 3.0}, "reverse at 125 °C": {"log10_per_second": {"HSE06": -5.6, "HISS": -7.7, "r²SCAN": -4.9, "r²SCAN+rVV10": -4.8, "RPBE": -4.1}, "spread_in_decades": 3.6, "rate_over_that_with_D_for_every_moving_H": 4.3}, "reverse at 400 °C": {"log10_per_second": {"HSE06": 2.2, "HISS": 1.0, "r²SCAN": 2.6, "r²SCAN+rVV10": 2.7, "RPBE": 3.1}, "spread_in_decades": 2.1, "rate_over_that_with_D_for_every_moving_H": 3.0}}, "electrons_in_HSE06": {"gap of Si, eV": 1.13, "start": {"iao_charges": {"H281": 0.31, "H282": 0.01, "H283": -0.01, "N133": -0.91}}, "top": {"iao_charges": {"H281": -0.26, "H282": 0.2, "H283": 0.26, "N133": -1.0}}, "end": {"iao_charges": {"H281": 0.01, "H282": 0.31, "H283": -0.01, "N133": -0.91}}}, "ends_in_HSE06": {"start": [{"atom": "H281", "bonds_angstrom": {"N133": 1.022}}, {"atom": "H282", "bonds_angstrom": {"H283": 0.741}}, {"atom": "H283", "bonds_angstrom": {"H282": 0.741}}, {"atom": "N133", "bonds_angstrom": {"H281": 1.022, "Si123": 1.824, "Si207": 1.863, "Si204": 1.871}, "bond_angles_degrees": [81.2, 105.7, 110.4, 112.9, 117.5, 122.9]}], "end": [{"atom": "H281", "bonds_angstrom": {"H283": 0.742}}, {"atom": "H282", "bonds_angstrom": {"N133": 1.022}}, {"atom": "H283", "bonds_angstrom": {"H281": 0.742}}, {"atom": "N133", "bonds_angstrom": {"H282": 1.022, "Si123": 1.825, "Si207": 1.864, "Si204": 1.871}, "bond_angles_degrees": [81.2, 105.7, 110.4, 112.9, 117.4, 122.8]}]}, "near_atoms_in_HSE06_angstrom": {"start": {"H283": [0.1, -0.13, -1.05], "H281": [-1.43, 1.02, -0.73], "N240": [0.29, -0.76, 1.09], "H282": [0.57, -0.02, -1.61], "Si190": [1.8, -1.36, 0.43], "N274": [-0.84, 1.75, 1.22], "N248": [-1.16, -2.38, -0.58], "N133": [-2.02, 0.9, -1.55], "N244": [2.66, -0.83, -0.94], "H164": [-0.52, -1.54, -2.6], "Si193": [-0.24, 3.17, 0.25], "N252": [2.27, 2.08, -1.19], "Si123": [-1.2, 0.56, -3.15], "N234": [-0.12, 3.24, -1.53], "Si209": [1.18, 2.44, -2.51], "N163": [-0.93, -1.07, -3.4], "Si204": [-3.65, 0.12, -1.07], "N260": [0.36, 1.28, -3.53], "N245": [-3.94, 0.45, 0.61], "Si207": [-3.14, 2.36, -1.86], "N279": [-3.27, 3.03, -0.32], "H124": [-2.28, 1.02, -4.01], "N243": [-4.36, 1.21, -2.17]}, "top, those over 0.1 Å from the start": {"H283": [0.0, 0.0, 0.0], "H281": [0.07, 0.69, -0.88], "N240": [0.23, -0.65, 0.94], "H282": [-0.89, 0.81, -1.04], "H164": [-0.3, -1.41, -2.69], "Si123": [-1.28, 0.56, -3.23], "H124": [-2.33, 0.95, -4.17]}, "end, those over 0.1 Å from the start": {"H281": [0.57, -0.02, -1.6], "H282": [-1.43, 1.02, -0.73]}}, "run_times": ["r²SCAN relaxation in our DFT code (280 atoms): 68 s on 16 vCPUs (AMD EPYC).", "r²SCAN single point with a search for lower states in our DFT code, 4 runs (280 to 282 atoms): 126 to 501 s each on 16 vCPUs (AMD EPYC, Intel Xeon).", "sketches of the reaction's routes from a model of springs: 4 s on 2 vCPUs (Intel Xeon).", "searches for saddles and their ends with a learned potential, and not DFT (282 atoms): 35 s on one shared H100.", "r²SCAN single point in our DFT code, 2 runs (282 atoms): 32 to 83 s each on 16 vCPUs (AMD EPYC, Intel Xeon).", "r²SCAN relaxation of a reaction's end in our DFT code, 2 runs (282 atoms): 257 to 305 s each on 16 vCPUs (Intel Xeon).", "search of the reaction's routes with the learned potential PET-MAD (282 atoms): 1,330 s on 16 vCPUs (AMD EPYC).", "r²SCAN elastic band in our DFT code (282 atoms): 2,385 s on 16 vCPUs (Intel Xeon).", "HSE06 relaxation in our DFT code (280 atoms): 313 s on 16 vCPUs (AMD EPYC).", "HSE06 single point with a search for lower states in our DFT code (280 atoms): 31 s on one H200.", "HSE06 relaxation of a reaction's end in our DFT code, 2 runs (282 atoms): 255 to 322 s each on 16 vCPUs (AMD EPYC, Intel Xeon).", "HSE06 elastic band in our DFT code (282 atoms): 3,042 s on 32 vCPUs (AMD EPYC).", "HSE06 single point with a search for lower states in our DFT code, 3 runs (282 atoms): 547 to 1,463 s each on 32 vCPUs (AMD EPYC, Intel Xeon).", "HISS single point with a search for lower states in our DFT code, 3 runs (282 atoms): 611 to 763 s each on 32 vCPUs (AMD EPYC, Intel Xeon).", "HISS single point with a search for lower states in our DFT code (280 atoms): 64 s on one H200.", "RPBE single point with a search for lower states in our DFT code, 4 runs (280 to 282 atoms): 129 to 401 s each on 16 vCPUs (Intel Xeon).", "r²SCAN+rVV10 single point with a search for lower states in our DFT code, 4 runs (280 to 282 atoms): 141 to 398 s each on 16 vCPUs (Intel Xeon).", "r²SCAN displacements of hydrogen in our DFT code, 3 runs (282 atoms): 496 to 718 s each on 16 vCPUs (Intel Xeon)."]}